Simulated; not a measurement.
{"formula": "CsCaH3", "space_group": "Pm-3m", "property": "lattice thermal conductivity", "of": {"temperature_K": 600}, "method": {"name": "the phonons' Boltzmann equation with three-phonon, four-phonon and isotope scattering, and wave-like tunnelling between branches, on forces from r²SCAN", "program": "The DFT code, phono3py 4.13 and FourPhonon 1.3, with our own scripts for the force constants", "known_error": "In our tests near 300 K, some in PBEsol, crystals that were too anharmonic for this method or had imaginary modes came out at 0.3 to 4 times the measured value."}, "notes": ["The crystal is taken as perfectly ordered, and any mixing of its elements on one kind of site, as in a solid solution, would usually lower the conductivity, and greatly if their masses differ widely.", "Wavevectors q are in the reciprocal axes of the conventional cell.", "The remaining notes are on the crystal's structure and ground state.", "The gap in r²SCAN is typically 20 to 30% too narrow, by our tests."], "caution": "Some of these results are doubtful; see the notes after them.", "values": {"conductivity_W_per_m_K": null}, "structure": {"cell": {"a": 4.603}, "sites": [["Cs", "1a", 0, 0, 0], ["Ca", "1b", 0.5, 0.5, 0.5], ["H", "3c", 0, 0.5, 0.5]], "relaxed_in": "r²SCAN", "starting_structure": "a calculated one from the Materials Project"}, "ground_state": {"method": "r²SCAN", "program": "dft", "energy_above_hull_meV_per_atom": 6, "magnetic_order": "none"}, "notes_on_the_results": {"notes": ["The conductivity isn't settled, since at 600 K the calculated widths of its phonons are on average 15.5% of their frequencies, counting none as over 100%, and we trust this perturbation theory only up to 8%. The fitted force constants give no imaginary phonon.", "The solution itself came to 2.34 W/(m K), as a mean over directions. That and the figures below may be far off, and count as no values. In our tests, crystals that were too anharmonic mostly came out at 0.4 to 0.9 times their measured conductivities, but CuI at 4 times. The force constants were fitted to the forces in 74 randomly displaced supercells, with Born charges found by perturbation theory with r²SCAN.", "The heat capacity is 1.83 MJ/(m³ K). In displacements as large as classical thermal motion's, the cubic forces are 28% of the harmonic ones. The strongest bonds set that figure, which says little of a loosely held atom. Over all the modes, most of which carry little heat, the phonons' widths are on average 15.5% of their frequencies. Four-phonon collisions make 17% of the scattering of those that carry the heat.", "Half of the heat is carried by phonons below 55 cm⁻¹, and nine tenths below 173, in a spectrum that reaches 1240 and whose widest gap runs from 757 to 1004. Half is carried by free paths of over 6.5 nm, in modes that hold 3.2% of the heat capacity. Half is carried by phonons that are faster than 2.5 km/s, and half by those that live longer than 4.8 ps. These medians follow whichever modes still carry the heat, so more scattering can raise them.", "By frequency, in steps of 100 cm⁻¹ from zero, the shares of the heat are 54, 39, 0, 0, 2 and 3%, with 3% above 600. By branch, counted from the lowest at each wavevector, the first 6 carry 14, 19, 21, 15, 16 and 8%, and the other 9 together 7%.", "These are the 8 modes with the largest shares of the heat on this mesh of 2,197 wavevectors, each with its number of equivalent wavevectors, its frequency, speed and lifetime, and their joint share: branch 3 at q = (1/13, 1/13, 0), ×12, 31 cm⁻¹, 3.6 km/s, 24 ps, 5.7%; branch 3 at q = (1/13, 0, 0), ×6, 22 cm⁻¹, 3.8 km/s, 36 ps, 5.3%; branch 2 at q = (1/13, 1/13, 0), ×12, 20 cm⁻¹, 2.5 km/s, 32 ps, 3.4%; branch 3 at q = (2/13, 1/13, 0), ×24, 46 cm⁻¹, 2.8 km/s, 12 ps, 2.7%; branch 3 at q = (1/13, 1/13, 1/13), ×8, 38 cm⁻¹, 3.4 km/s, 19 ps, 2.3%; branch 1 at q = (1/13, 0, 0), ×6, 15 cm⁻¹, 2.5 km/s, 34 ps, 2.2%; branch 2 at q = (1/13, 0, 0), ×6, 15 cm⁻¹, 2.5 km/s, 34 ps, 2.2%; branch 2 at q = (2/13, 1/13, 0), ×24, 31 cm⁻¹, 2.1 km/s, 17 ps, 2.2%. The modes nearest Γ also stand for the longer waves that the mesh misses, so their shares, and those of the lowest frequencies, depend on the mesh. The four-phonon rates are sampled at random, so the lifetime and share of a mode that is scattered mostly that way can be far off.", "It would be 22% higher without four-phonon scattering, 1% higher with one isotope of each element, and 3% lower by relaxation times, which treat every collision as resisting the flow. Tunnelling between modes gives 12% of it, or 0.28 W/(m K), which is left out of the shares of the heat above. Our own correction for the longest sound waves, which phono3py's mesh samples poorly, gives 8% of the conductivity. In grains of 100 nm, whose walls scatter every phonon, it is 1.93 W/(m K), or 82% as much. That includes 0.28 W/(m K) of tunnelling, which was calculated again with the walls' scattering added to the modes' widths. Of the heat in those grains, tunnelling aside, half is carried below 133 cm⁻¹ and nine tenths below 180, and the lowest three branches carry 45%. Tunnelling isn't calculated again for the mean values without four-phonon scattering and with one isotope of each element, but is held at 0.28 W/(m K).", "By the fitted force constants, the lowest optical mode at Γ is 115 cm⁻¹, with 73% of its kinetic energy on Ca and 24% on Cs; and the lowest mode of the waves that double the cell, at M, is 57 cm⁻¹, with 100% of its kinetic energy on Cs. A mode can be low because its atoms are heavy, so these shares needn't show which atom is held most loosely.", "At 600 K its phonons are strongly damped. Heat then also shifts their frequencies, which is left out, and can change the value by a third or more. Hydrogen's zero-point motion is large, and its effect on the force constants is left out. In our test, r²SCAN gave LiH 1.5 times its measured conductivity, and NaH 3 times a pressed pellet's.", "A separate calculation of its harmonic spectrum, by frozen waves, found no imaginary mode at its own wavevectors.", "The remaining notes are on the crystal's structure and ground state.", "Learned potentials relaxed some other structures of this formula and put them higher, and DFT didn't calculate them, so one may still be lower."]}, "run_times": {"this_property": ["Drawing of randomly displaced supercells: 1 s on 4 vCPUs (AMD EPYC).", "r²SCAN single point, 70 runs: from 7 s (20 atoms, 2×2×2 k-mesh) to 19 s (30 atoms, 16 k-points) on 4 vCPUs (AMD EPYC), summing to 14 min.", "r²SCAN single point, 8 runs (30 atoms): from 6 s (18 k-points) to 11 s (24 k-points) on 16 vCPUs (AMD EPYC), summing to 63 s.", "r²SCAN DFPT permittivity and Born charges with their ground state (5 atoms, 5×5×5 k-mesh, further k-points of its own for the field's response): 11 s on 4 vCPUs (AMD EPYC).", "phono3py and FourPhonon, phonon Boltzmann transport with three-phonon scattering and randomly sampled four-phonon processes, after a fit of force constants to given forces (5 atoms, 2,197 three-phonon q-points): 87 s on 16 vCPUs (AMD EPYC).", "Together these used 96 vCPU-minutes."]}}